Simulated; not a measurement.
{"formula": "Ti4BC2", "space_group": "Cmcm", "property": "relaxed structure and formation energy", "method": {"name": "r²SCAN", "program": "dft", "known_error": "On alloys and other crystals with few anions or none in our tests, it missed measured formation enthalpies by 0.05 eV per atom and volumes by 1.5% on average. Its competing phases and elements may have used any of our builds. Put on one zero, their energies agreed within 0.13 meV per atom in nine of ten, but about one magnetic run in fifty ended in another state."}, "notes": ["A learned potential took the relaxation's first steps, and DFT finished it. No distortion of lower symmetry was looked for, except any that an order of spins or orbitals brings, so the crystal may be unstable against one.", "The hull is built from a list of measured and predicted phases of these elements, in the same method. Most of those were relaxed by a learned potential and then loosely by DFT, which in a few left the potential's cell as it was.", "In our tests the cohesive energies of 22 transition metals missed by 0.4 eV per atom on average, and a compound carries its elements' errors in proportion.", "The states at the Fermi level are averaged over about 0.1 eV.", "A label such as Ti1 counts that element's sites, in the structure's order.", "Our list of phases has no other structure of this formula, so none was compared."], "structure": {"cell": {"a": 3.076, "b": 10.133, "c": 10.384}, "sites": [["Ti", "4a", 0, 0, 0], ["Ti", "4c", 0, 0.448, 0.25], ["Ti", "8f", 0, 0.2687, 0.6161], ["B", "4c", 0, 0.1086, 0.25], ["C", "8f", 0, 0.3637, 0.0624]], "relaxed_in": "r²SCAN", "before_relaxation": {"source": "a calculated one from the Alexandria database", "space_group": "Cmcm", "cell": {"a": 3.075, "b": 10.176, "c": 10.405}, "sites": [["Ti", "4a", 0, 0, 0], ["Ti", "4c", 0, 0.4483, 0.25], ["Ti", "8f", 0, 0.269, 0.616], ["B", "4c", 0, 0.109, 0.25], ["C", "8f", 0, 0.3638, 0.0629]]}}, "values": {"formation_energy_eV_per_atom": -0.814, "energy_above_hull_meV_per_atom": 86, "cohesive_energy_eV_per_atom": 6.55, "band_gap_eV": 0.0, "states_at_fermi_level_per_eV_per_atom": 0.53, "unenhanced_sommerfeld_coefficient_mJ_per_K2_per_mol_of_atoms": 1.25, "density_g_per_cm3": 4.64, "volume_Å3_per_atom": 11.56, "magnetic_order": "none", "dimensions_of_bonding": 3, "is_polar": false, "nearest_neighbours_Å": {"Ti–C": 2.09, "Ti–B": 2.24}, "neighbours": {"Ti1": "4 C at 2.17 Å, 2 B at 2.82 Å and 12 Ti at 2.98 to 3.08 Å [TiC₄B₂ octahedron, uneven bonds]", "Ti2": "2 C at 2.13 Å, 2 B at 2.24 Å and 12 Ti at 3.02 to 3.19 Å", "Ti3": "3 C (1 at 2.09 and 2 at 2.12 Å), 2 B at 2.42 Å and 11 Ti at 2.78 to 3.19 Å", "B": "8 Ti (2 at 2.24, 4 at 2.42 and 2 at 2.82 Å)", "C": "6 Ti at 2.09 to 2.17 Å"}, "lowest_mixture_of_other_formulas": [{"formula": "Ti3C2", "space_group": "Fddd", "share_of_atoms": 0.714, "formation_energy_eV_per_atom": -0.903, "structure_is_from": "Alexandria"}, {"formula": "TiB", "space_group": "Pnma", "share_of_atoms": 0.286, "formation_energy_eV_per_atom": -0.893, "structure_is_from": "the Materials Project"}], "energy_above_that_mixture_meV_per_atom": 86}, "notes_on_the_results": {"notes": ["Through its 4 C, Ti1 shares edges with 4 Ti, and corners with 12 Ti (Ti–C–Ti 91 to 178°). Through its 2 C, Ti2 shares corners with 10 Ti (Ti–C–Ti 91 to 176°). Through its 3 C, Ti3 shares edges with 3 Ti, and corners with 9 Ti (Ti–C–Ti 91 to 178°). That count leaves out B.", "The formation energy is relative to ω-Ti (lower in r²SCAN than its usual form), α-rhombohedral B and graphite.", "No lower state came from starting with parallel or opposed spins."]}, "run_times": {"relaxation_and_ground_state": ["The learned potential PET-MAD, first guess at the structure, which DFT may not use (14 atoms): 12 s on 4 vCPUs (Intel Xeon).", "r²SCAN single point, 8 runs (14 atoms): from 20 s (192 k-points, light settings) to 66 s (192 k-points, spin-polarised, light settings) on 4 vCPUs (Intel Xeon), summing to 5.0 min.", "r²SCAN single point, 4 runs: from 11 s (14 atoms, 576 k-points) to 32 s (28 atoms, 96 k-points, spin-polarised, light settings) on 16 vCPUs (Intel Xeon), summing to 95 s.", "r²SCAN relaxation, 2 runs (14 atoms): 11 s (240 k-points, 6 steps) and 30 s (576 k-points, 5 steps) on 16 vCPUs (Intel Xeon).", "r²SCAN single point with band energies (14 atoms, 324 k-points, bands at 274 k-points): 26 s on 16 vCPUs (Intel Xeon).", "Together these used 64 vCPU-minutes."]}}